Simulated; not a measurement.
{"formula": "CsBr", "space_group": "Pm-3m", "property": "lattice thermal conductivity", "of": {"temperature_K": 600}, "method": {"name": "the phonons' Boltzmann equation with three-phonon, four-phonon and isotope scattering, and wave-like tunnelling between branches, on forces from r²SCAN+rVV10", "program": "The DFT code, phono3py 4.13 and FourPhonon 1.3, with our own scripts for the force constants", "known_error": "In our tests near 300 K, some in PBEsol, crystals that were too anharmonic for this method or had imaginary modes came out at 0.3 to 4 times the measured value."}, "notes": ["Wavevectors q are in the reciprocal axes of the conventional cell.", "The remaining notes are on the crystal's structure and ground state.", "The gap of a halide in r²SCAN+rVV10 is typically 25 to 35% too narrow, by our tests."], "caution": "Some of these results are doubtful; see the notes after them.", "values": {"conductivity_W_per_m_K": null}, "structure": {"cell": {"a": 4.261}, "sites": [["Cs", "1a", 0, 0, 0], ["Br", "1b", 0.5, 0.5, 0.5]], "relaxed_in": "r²SCAN+rVV10", "starting_structure": "a measured one from the Crystallography Open Database"}, "ground_state": {"method": "r²SCAN+rVV10", "program": "dft", "energy_above_hull_meV_per_atom": 0, "magnetic_order": "none"}, "notes_on_the_results": {"notes": ["The conductivity isn't settled, since in displacements as large as thermal motion's at 600 K the cubic forces are 39.8% of the harmonic ones, and we trust force constants of the lattice at rest only up to 30%. The fitted force constants give no imaginary phonon.", "Its phonons' widths are on average 12.1% of their frequencies, where we trust this perturbation theory only up to 8%. Without four-phonon scattering, whose calculated rates are unsure once they are so high, the mean width would be 6.4%. The solution itself came to 0.49 W/(m K), as a mean over directions. That and the figures below may be far off, and count as no values. In our tests, crystals that were too anharmonic mostly came out at 0.4 to 0.9 times their measured conductivities, but CuI at 4 times. The force constants were fitted to the forces in 72 randomly displaced supercells, with Born charges found by perturbation theory with r²SCAN.", "The heat capacity is 1.07 MJ/(m³ K). In displacements as large as classical thermal motion's, the cubic forces are 40% of the harmonic ones. The strongest bonds set that figure, which says little of a loosely held atom. Over all the modes, most of which carry little heat, the phonons' widths are on average 12.1% of their frequencies, and would be 6.4% without four-phonon scattering. Four-phonon collisions make 41% of the scattering of those that carry the heat.", "Half of the heat is carried by phonons below 32 cm⁻¹, and nine tenths below 64, in a spectrum that reaches 115. Half is carried by free paths of over 3.9 nm, in modes that hold 2.2% of the heat capacity. Half is carried by phonons that are faster than 1.5 km/s, and half by those that live longer than 2.8 ps. These medians follow whichever modes still carry the heat, so more scattering can raise them.", "By frequency, in steps of 10 cm⁻¹ from zero, the shares of the heat are 13, 24, 10, 12, 13, 14, 7 and 4%, with 4% above 80. By branch, counted from the lowest at each wavevector, they are 13, 38, 40, 4, 3 and 2%.", "These are the 8 modes with the largest shares of the heat on this mesh of 9,261 wavevectors, each with its number of equivalent wavevectors, its frequency, speed and lifetime, and their joint share: branch 3 at q = (1/21, 0, 0), ×6, 10 cm⁻¹, 2.7 km/s, 100 ps, 10.9%; branch 2 at q = (1/21, 1/21, 0), ×12, 8 cm⁻¹, 1.6 km/s, 170 ps, 10.5%; branch 3 at q = (1/21, 1/21, 0), ×12, 14 cm⁻¹, 2.6 km/s, 11 ps, 1.9%; branch 2 at q = (2/21, 2/21, 0), ×12, 16 cm⁻¹, 1.5 km/s, 48 ps, 1.9%; branch 3 at q = (2/21, 0, 0), ×6, 20 cm⁻¹, 2.6 km/s, 17 ps, 1.2%; branch 2 at q = (2/21, 1/21, 0), ×24, 13 cm⁻¹, 1.5 km/s, 12 ps, 1.1%; branch 3 at q = (2/21, 1/21, 0), ×24, 22 cm⁻¹, 2.6 km/s, 3.9 ps, 1.0%; branch 2 at q = (2/21, 2/21, 1/21), ×24, 17 cm⁻¹, 1.5 km/s, 13 ps, 1.0%. The modes nearest Γ also stand for the longer waves that the mesh misses, so their shares, and those of the lowest frequencies, depend on the mesh. The four-phonon rates are sampled at random, so the lifetime and share of a mode that is scattered mostly that way can be far off.", "It would be 92% higher without four-phonon scattering, the same with one isotope of each element, and 2% lower by relaxation times, which treat every collision as resisting the flow. The rise without four-phonon scattering is more than those collisions' share suggests, partly since it rests on modes with little other scattering, which are sampled coarsely. Tunnelling between modes gives 10% of it, or 0.05 W/(m K), which is left out of the shares of the heat above. Our own correction for the longest sound waves, which phono3py's mesh samples poorly, gives 9% of the conductivity. In grains of 100 nm, whose walls scatter every phonon, it is 0.39 W/(m K), or 80% as much. That includes 0.05 W/(m K) of tunnelling, which was calculated again with the walls' scattering added to the modes' widths. Of the heat in those grains, tunnelling aside, half is carried below 41 cm⁻¹ and nine tenths below 70, and the lowest three branches carry 88%. Tunnelling isn't calculated again for the mean values without four-phonon scattering and with one isotope of each element, but is held at 0.05 W/(m K).", "By the fitted force constants, the lowest optical mode at Γ is 78 cm⁻¹, with 62% of its kinetic energy on Br and 38% on Cs; and the lowest mode of the waves that double the cell, at M, is 42 cm⁻¹, with 100% of its kinetic energy on Cs. A mode can be low because its atoms are heavy, so these shares needn't show which atom is held most loosely.", "At 600 K its phonons are strongly damped. Heat then also shifts their frequencies, which is left out, and can change the value by a third or more.", "A separate calculation of its harmonic spectrum, by frozen waves, found no imaginary mode at its own wavevectors.", "The remaining notes are on the crystal's structure and ground state.", "Only estimates put some other structures of this formula higher, so one may still be lower. They rest on stored DFT results in the DFT code's r²SCAN, shifted by a fit to the scale of the DFT code's r²SCAN+rVV10. Only the shift depends on structures that a learned potential relaxed."]}, "run_times": {"this_property": ["Drawing of randomly displaced supercells: 1 s on 4 vCPUs (AMD EPYC).", "r²SCAN+rVV10 single point, 72 runs: from 7 s (16 atoms, 4 k-points) to 21 s (32 atoms, 4 k-points) on 4 vCPUs, summing to 17 min.", "r²SCAN+rVV10 single point, 4 runs (30 atoms, 2×2×2 k-mesh): 9 to 11 s each on 16 vCPUs (AMD EPYC), summing to 38 s.", "r²SCAN DFPT permittivity and Born charges with their ground state (2 atoms, 108 k-points, further k-points of its own for the field's response): 9 s on 4 vCPUs (AMD EPYC).", "phono3py and FourPhonon, phonon Boltzmann transport with three-phonon scattering and randomly sampled four-phonon processes, after a fit of force constants to given forces (2 atoms, 9,261 three-phonon q-points): 3.3 min on 16 vCPUs (AMD EPYC).", "Together these used 2.2 vCPU-hours."]}}